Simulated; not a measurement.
{"formula": "LaRu2Si2", "space_group": "I4/mmm", "property": "electric field gradients and quadrupole couplings", "method": {"name": "r²SCAN", "program": "dft", "known_error": "In our tests on 74 crystals, 83 quadrupole couplings of various elements lay typically 10% from the measured ones, and within 25% four times in five, though small ones can be far off."}, "notes": ["The gradients are for atoms at rest. Vzz is the tensor's principal value of largest size. A coupling is the size of eQVzz/h, for the isotope's tabulated quadrupole moment Q (Stone, IAEA, INDC(NDS)-0833, 2021)."], "caution": "Some of these results are doubtful; see the notes after them.", "structure": {"cell": {"a": 4.228, "c": 10.001}, "sites": [["La", "2a", 0, 0, 0], ["Ru", "4d", 0, 0.5, 0.25], ["Si", "4e", 0, 0, 0.3583]], "relaxed_in": "r²SCAN", "starting_structure": "a calculated one from the Materials Project"}, "values": {"sites": {"La": {"Vzz_1e21_V_per_m2": -19.7, "asymmetry": 0.0, "Vzz_axis": "along c (towards a neighbouring Si)", "isotope": "139La", "quadrupole_coupling_size_MHz": 98.3, "highest_NQR_line_MHz": 21.1}, "Ru": {"Vzz_1e21_V_per_m2": 5.79, "asymmetry": 0.0, "isotope": "101Ru", "quadrupole_coupling_size_MHz": 64.4, "highest_NQR_line_MHz": 19.3}, "Si": {"Vzz_1e21_V_per_m2": 3.15, "asymmetry": 0.0}}}, "ground_state": {"method": "r²SCAN", "program": "dft", "energy_above_hull_meV_per_atom": 0, "magnetic_order": "none"}, "notes_on_the_results": {"notes": ["At Ru and Si, a coarser mesh of k-points may change the gradient by up to a quarter, or by 0.04 × 10²¹ V/m² where it is small."]}, "run_times": {"this_property": ["r²SCAN single point with electric field gradients, 2 runs (5 atoms): 24 s (2,025 k-points) and 38 s (4,608 k-points) on 4 vCPUs (Intel Xeon)."]}}